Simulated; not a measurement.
{"formula": "YSeF", "space_group": "P2_1/m", "property": "point defect", "of": {"defect": "F on Se's site", "site": ["Se", "2e", 0.1602, 0.25, 0.9885]}, "method": {"name": "r²SCAN supercell at one k-point, searched from several starting structures in PBEsol, relaxed in VASP, given its energies by single points in our DFT code, corrected for its size, and set against HSE06's band edges", "program": "VASP 6.6.1 for the supercells' structures, with our DFT code for their energies, our DFT code for the band edges and the permittivity, and pydefect 0.10.1 for the correction", "known_error": "This sort of defect wasn't checked systematically, but donors' levels deeper than 0.1 eV were 0.4 eV from measured ones on average, and anion vacancies' 0.6 eV; formation energies were 0.5 eV off for Schottky and Frenkel pairs, nearly all in halides, and a like calculation of neutral oxygen vacancies was 0.8 eV off. All those tests but the oxygen vacancies' had VASP's energies for the supercells, and not our DFT code's. The cells weren't relaxed again in our DFT code, which would usually change the energies only slightly."}, "notes": ["The remaining notes are on the crystal's structure and ground state.", "The gap in r²SCAN is typically 20 to 30% too narrow, by our tests."], "caution": "Some of these results are doubtful; see the notes after them.", "structure": {"cell": {"a": 9.982, "b": 4.086, "c": 13.033, "beta": 104.73}, "sites": [["Y", "2e", 0.0389, 0.25, 0.3799], ["Y", "2e", 0.377, 0.25, 0.8864], ["Y", "2e", 0.5443, 0.25, 0.3726], ["Y", "2e", 0.8831, 0.25, 0.8609], ["Se", "2e", 0.1602, 0.25, 0.9885], ["Se", "2e", 0.3289, 0.25, 0.4819], ["Se", "2e", 0.5868, 0.25, 0.7708], ["Se", "2e", 0.7579, 0.25, 0.2642], ["F", "2e", 0.0859, 0.25, 0.2062], ["F", "2e", 0.5503, 0.25, 0.0444], ["F", "2e", 0.9128, 0.25, 0.6935], ["F", "2e", 1.0189, 0.25, 0.5501]], "relaxed_in": "r²SCAN", "starting_structure": "a calculated one from the Materials Project"}, "values": {"host_band_gap_eV": 3.05, "stable_charges": [1, 0], "further_charges_may_be_stable": true, "transition_levels": [{"charges": "+1/0", "above_valence_band_eV": 2.98, "below_conduction_band_eV": 0.07, "kind": "shallow donor"}], "formation_energy_with_fermi_level_at_valence_band_top_eV": {"+1": -1.09, "0": 1.89}, "formation_energy_with_fermi_level_in_mid_gap_eV": 0.44, "growth_for_these_energies": {"favours_the_defect": "most", "chemical_potentials_from_elements_at_0_K_eV": {"F": -5.4, "Se": -2.5}, "in_equilibrium_with": ["the phases into which the crystal would decompose, in its place", "solid YF₃ from the Materials Project", "solid Y₂Se₃ from the Materials Project", "solid Y₃Se₄ (structure by analogy)"]}, "opposite_growth": {"chemical_potentials_from_elements_at_0_K_eV": {"F": -4.15, "Se": 0.0}, "in_equilibrium_with": ["the phases into which the crystal would decompose, in its place", "elemental Se", "solid YF₃ from the Materials Project", "solid Y₂Se₃ from the Materials Project"], "adds_to_formation_energy_eV": 1.25}}, "ground_state": {"method": "r²SCAN", "program": "our DFT code", "energy_above_hull_meV_per_atom": 12, "magnetic_order": "none"}, "notes_on_the_results": {"notes": ["Charges from +1 to −1 were calculated, in a supercell of 72 atoms whose images lie 10.0 Å apart. There, at one mean-value k-point, away from Γ, VASP relaxed 14 defect structures with PBEsol, and then, with r²SCAN, the best at each charge that the defect held. A relaxation stops, often at its first step in the second functional, once it is predicted to gain under 4 meV more in the first or 8 meV in the second, and that gain is counted. One that runs out of steps may have up to 50 meV left. The size correction (after Kumagai and Oba) uses a static permittivity of 12.8 to 13.7 by axis. Of three sites it is on the one that is lowest at a charge of +1, by 0.02 and 0.08 eV in PBEsol. Its other charges were started only there, and on another site its levels may differ. Of the four sites that Se has, only three were calculated.", "Aligned by the mean electrostatic potential, HSE06's valence-band top lies 0.29 eV below r²SCAN's, and its conduction-band bottom 0.19 eV above r²SCAN's, whose gap is 2.58 eV with the supercell's settings. Unless it is said below, a deep level stays put while those edges move, so its depth changes by that edge's shift.", "The formation energies and levels are from single points in our DFT code with r²SCAN, at the same k-point, on the structures that VASP relaxed: the perfect cell's and the defect's at a charge of +1. The elements' energies are our DFT code's too, as the chemical potentials are. The structures, the spins, the orbitals that decide which states count and the band masses are VASP's. So are r²SCAN's own gap and band edges above.", "The level (+1/0) is shallow: no deeper state of its electron was found by a search that began in PBEsol, and a hydrogen-like model with a calculated band mass of 0.93 free-electron masses binds it by roughly 0.072 eV.", "At a charge of +1, it has 2 Y at 2.27 Å and 1 F at 2.69 Å, where Se had 4 Y at 2.81 to 2.94 Å and 1 F at 3.11 Å (of which 2 Y are now 3.75 Å away), and lies 1.1 Å off the site, and one F atom has moved 1.5 Å towards the defect's site.", "These energies put the crystal 12 meV per atom above its competing phases of other formulas, which is within the functional's error, so it is taken as level with them, which narrows the chemical potentials' range or fixes them.", "At a charge of −1 the extra electrons spread widely from each of the search's usual starting structures that settled in PBEsol, whose conduction band lies too low. So four distorted starting structures were relaxed again at a k-point where that band lies 0.13 eV higher. None gave a settled structure with those electrons localised in the gap. A DX centre isn't ruled out.", "F₂ is taken as no richer than at 1000 K and 1 bar, and all else is at 0 K. With the Fermi level less than 1.09 eV above the valence-band top its energy is below zero, so it would form until it had pushed the Fermi level back.", "Only the nearest neighbours are listed, so longer bonds may be left out. HSE06 often makes so wide a gap too narrow, by a few tenths of an eV or, in the widest, by over 2 eV, so levels may lie further from one edge or both than is given, and one just inside the true gap may be missed. The edges' error also passes into the formation energies of charged states, and of those with a shallow or localised carrier."]}, "run_times": {"this_property": ["Our DFT code, r²SCAN single point (24 atoms, 18 k-points): 19 s on 4 vCPUs (AMD EPYC).", "Our DFT code, HSE06 single point with band energies (24 atoms, 18 k-points, bands at 2 k-points): 4.5 min on 16 vCPUs (AMD EPYC).", "Our DFT code, r²SCAN single point with band energies (24 atoms, 36 k-points, bands at 4 k-points): 11 s on 16 vCPUs (AMD EPYC).", "Our DFT code, r²SCAN DFPT Γ-point phonons, permittivity and Born charges with their ground state (24 atoms, 36 k-points, further k-points of its own for the field's response): 3.0 min on 16 vCPUs (AMD EPYC).", "pydefect, finite-size charge corrections, 12 runs: 2 s each on 4 vCPUs, summing to 24 s.", "Our DFT code, r²SCAN single point, 2 runs (72 atoms, 1 k-point): 66 s and 67 s (charged cell) on 4 vCPUs (Intel Xeon).", "Its runs, timed or not, include those on the perfect crystal, and any on an element, but not those behind its hull of competing phases."]}}